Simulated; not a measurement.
{"formula": "Pb6O4(BO3)(NO3)", "space_group": "Pmmn", "property": "band gap", "method": {"name": "HSE06, without phonons or spin–orbit coupling, but for the values that name the coupling", "program": "dft", "known_error": "In our tests on 150 semiconductors to which it gave 1 to 4 eV, HSE06 missed the measured gap by 0.3 eV on average, and was up to about 1 eV too narrow in ionic ones."}, "notes": ["HSE06's band edges were sought on its k-mesh, at points where the ground state's bands lie at or near their edges, and where its own levels pointed to a narrower gap. So a place that symmetry doesn't fix is usually taken from those bands, and is only rough.", "The change that spin–orbit coupling makes to the gap is from HSE06 made self-consistent with it.", "Coordinates of k are in the reciprocal axes of the conventional cell."], "values": {"band_gap_eV": 3.18, "gap_type": "indirect", "valence_top_at": "near k = (0.26, 0.41, 0.5)", "conduction_bottom_at": "Γ", "least_direct_gap_eV": 3.26, "least_direct_gap_at": "Γ", "band_gap_with_spin_orbit_eV": 3.2, "least_direct_gap_with_spin_orbit_eV": 3.28}, "structure": {"origin_choice": 2, "cell": {"a": 5.714, "b": 9.388, "c": 11.271}, "sites": [["Pb", "2a", 0.25, 0.25, 0.1324], ["Pb", "2b", 0.25, 0.75, 0.6445], ["Pb", "4e", 0.25, 0.0096, 0.38], ["Pb", "4e", 0.25, 0.0573, 0.8223], ["B", "2a", 0.25, 0.25, 0.5731], ["N", "2b", 0.25, 0.75, 0.0923], ["O", "2a", 0.25, 0.25, 0.4486], ["O", "2b", 0.25, 0.75, 0.205], ["O", "4e", 0.25, 0.1199, 0.6281], ["O", "4e", 0.25, 0.634, 0.0378], ["O", "8g", 0.0024, 0.1023, 0.2449]], "relaxed_in": "r²SCAN+rVV10", "starting_structure": "a measured one from the Crystallography Open Database"}, "ground_state": {"method": "r²SCAN+rVV10", "program": "dft", "energy_above_hull_meV_per_atom": 0, "band_gap_eV": 2.39, "band_gap_with_spin_orbit_eV": 2.43, "magnetic_order": "none"}, "run_times": {"this_property": ["HSE06 single point with band energies (36 atoms, 16 k-points, bands at 5 k-points): 39 s on 32 vCPUs (AMD EPYC).", "HSE06 single point with band energies (36 atoms, 8 k-points, bands at 1 k-point): 25 s on 16 vCPUs (AMD EPYC).", "HSE06+SOC single point with band energies (36 atoms, 8 k-points, bands at 1 k-point): 89 s on 32 vCPUs (AMD EPYC).", "Together these used 75 vCPU-minutes."]}}